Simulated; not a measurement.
{"formula": "K2BaHg2Se4", "space_group": "C2/m", "property": "band gap", "method": {"name": "HSE06, without phonons or spin–orbit coupling, but for the values that name the coupling", "program": "dft", "known_error": "In our tests on 150 semiconductors to which it gave 1 to 4 eV, HSE06 missed the measured gap by 0.3 eV on average, and was up to about 1 eV too narrow in ionic ones."}, "notes": ["HSE06's band edges were sought on its k-mesh, at points where the ground state's bands lie at or near their edges, and where its own levels pointed to a narrower gap. So a place that symmetry doesn't fix is usually taken from those bands, and is only rough.", "The change that spin–orbit coupling makes to the gap is from HSE06 made self-consistent with it.", "Coordinates of k are in the reciprocal axes of the conventional cell."], "structure": {"cell": {"a": 16.826, "b": 4.409, "c": 8.045, "beta": 110.06}, "sites": [["K", "4i", 0.1263, 0, 0.5554], ["Ba", "2a", 0, 0, 0], ["Hg", "4i", 0.3306, 0, 0.0055], ["Se", "4i", 0.2129, 0, 0.2061], ["Se", "4i", 0.4724, 0, 0.2673]], "relaxed_in": "r²SCAN+rVV10", "starting_structure": "a calculated one from the Alexandria database"}, "values": {"band_gap_eV": 1.53, "gap_type": "indirect", "valence_top_at": "near k = (0.92, 0.11, 0)", "conduction_bottom_at": "Γ", "least_direct_gap_eV": 1.59, "least_direct_gap_at": "Γ", "band_gap_with_spin_orbit_eV": 1.5, "gap_type_with_spin_orbit": "direct, or nearly so", "least_direct_gap_with_spin_orbit_eV": 1.5}, "ground_state": {"method": "r²SCAN+rVV10", "program": "dft", "energy_above_hull_meV_per_atom": 30, "band_gap_eV": 1.0, "band_gap_with_spin_orbit_eV": 0.98, "magnetic_order": "none"}, "run_times": {"this_property": ["HSE06 single point with band energies, 2 runs (9 atoms): 10 s (16 k-points, bands at 1 k-point) and 30 s (72 k-points, bands at 4 k-points) on 16 vCPUs (Intel Xeon).", "HSE06+SOC single point with band energies (9 atoms, 16 k-points, bands at 1 k-point): 35 s on 16 vCPUs (AMD EPYC).", "Together these used 20 vCPU-minutes."]}}